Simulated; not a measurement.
{"formula": "RbCrV2O7", "space_group": "P2/c", "property": "infrared spectrum", "method": {"name": "r²SCAN+U (U = 1 eV on Cr and 1 eV on V), from the harmonic vibrations at Γ and the Born charges, with those charges from Berry phases, and with the electronic permittivity in HSE06", "program": "dft", "known_error": "In our tests of r²SCAN on 200 measured infrared and Raman lines of 41 crystals, half of the frequencies were within 1.6% and nine in ten within 7%, soft ones worst, but no intensity was compared with a measurement; none of those tests was on a magnet."}, "notes": ["In our tests HSE06's electronic permittivity was 5% below the measured one in MnO, and 7 to 25% below PBEsol+U's in four oxides.", "By symmetry, the optical modes are 14Ag + 16Bg, seen in Raman spectra alone; and 16Au + 17Bu, seen in infrared spectra alone.", "Only a few kinds of bond are examined in naming a mode's motion, so it may also stretch others.", "The lines are at their harmonic, transverse frequencies. Stability away from Γ wasn't calculated. Intensities are areas, averaged over directions and for a mole of the formula as it's written. A relative one has the largest as 100, and is null where symmetry forbids the line. Brackets give the direction of the field that is absorbed. Only the main shares of the kinetic energy are given.", "The remaining notes are on the crystal's structure and ground state.", "In our tests on oxides, the gap in r²SCAN with a U missed measured ones by 0.5 eV on average, and was about as often too wide as too narrow.", "r²SCAN+U can choose the wrong magnetic order, or give one to a crystal that really has none."], "caution": "The crystal's structure or ground state is in some doubt; see the notes after the results.", "structure": {"cell": {"a": 8.411, "b": 4.868, "c": 6.865, "beta": 101.07}, "sites": [["Rb", "2e", 0, 0.3911, 0.25], ["Cr", "2b", 0.5, 0.5, 0], ["V", "4g", 0.3305, 0.0036, 0.1239], ["O", "2f", 0.5, 0.7144, 0.25], ["O", "4g", 0.1543, 0.1231, 0.6219], ["O", "4g", 0.2966, 0.3219, 0.0214], ["O", "4g", 0.3886, 0.1593, 0.3882]], "relaxed_in": "r²SCAN+U (U = 1 eV on Cr and 1 eV on V)", "starting_structure": "a calculated one from the Materials Project"}, "values": {"infrared_active_lines": 33, "strongest_line_cm-1": 481, "its_intensity_km_per_mol": 1924, "total_intensity_km_per_mol": 9006, "highest_polar_longitudinal_frequency_cm-1": 1045, "lines": [{"frequency_cm-1": 65, "symmetry": "Bg", "relative_intensity": null, "raman_active": true, "kinetic_energy": "Rb 98%"}, {"frequency_cm-1": 73, "symmetry": "Bu (⊥ b)", "relative_intensity": 1, "raman_active": false, "kinetic_energy": "Rb 75%"}, {"frequency_cm-1": 79, "symmetry": "Ag", "relative_intensity": null, "raman_active": true, "kinetic_energy": "Rb 98%"}, {"frequency_cm-1": 89, "symmetry": "Bu (⊥ b)", "relative_intensity": 4, "raman_active": false, "kinetic_energy": "Rb 74%"}, {"frequency_cm-1": 92, "symmetry": "Au (∥ b)", "relative_intensity": 1, "raman_active": false, "kinetic_energy": "Rb 73%"}, {"frequency_cm-1": 105, "symmetry": "Bg", "relative_intensity": null, "raman_active": true, "kinetic_energy": "Rb 97%"}, {"frequency_cm-1": 128, "symmetry": "Ag", "relative_intensity": null, "raman_active": true, "kinetic_energy": "V 67%, O 33%"}, {"frequency_cm-1": 133, "symmetry": "Au (∥ b)", "relative_intensity": 0, "raman_active": false, "kinetic_energy": "O 63%, Cr 30%"}, {"frequency_cm-1": 147, "symmetry": "Bu (⊥ b)", "relative_intensity": 2, "raman_active": false, "kinetic_energy": "V 49%, O 39%"}, {"frequency_cm-1": 150, "symmetry": "Bg", "relative_intensity": null, "raman_active": true, "kinetic_energy": "O 54%, V 42%"}, {"frequency_cm-1": 174, "symmetry": "Bg", "relative_intensity": null, "raman_active": true, "kinetic_energy": "V 52%, O 48%"}, {"frequency_cm-1": 192, "symmetry": "Ag", "relative_intensity": null, "raman_active": true, "kinetic_energy": "V 66%, O 34%"}, {"frequency_cm-1": 192, "symmetry": "Bu (⊥ b)", "relative_intensity": 24, "raman_active": false, "kinetic_energy": "V 39%, Cr 36%, O 25%"}, {"frequency_cm-1": 206, "symmetry": "Au (∥ b)", "relative_intensity": 0, "raman_active": false, "kinetic_energy": "O 47%, V 46%"}, {"frequency_cm-1": 207, "symmetry": "Bg", "relative_intensity": null, "raman_active": true, "kinetic_energy": "O 74%, V 24%"}, {"frequency_cm-1": 208, "symmetry": "Ag", "relative_intensity": null, "raman_active": true, "kinetic_energy": "O 65%, V 34%"}, {"frequency_cm-1": 220, "symmetry": "Bu (⊥ b)", "relative_intensity": 2, "raman_active": false, "kinetic_energy": "O 55%, Cr 23%, V 21%"}, {"frequency_cm-1": 221, "symmetry": "Au (∥ b)", "relative_intensity": 1, "raman_active": false, "kinetic_energy": "O 83%"}, {"frequency_cm-1": 256, "symmetry": "Bg", "relative_intensity": null, "raman_active": true, "kinetic_energy": "O 94%"}, {"frequency_cm-1": 257, "symmetry": "Ag", "relative_intensity": null, "raman_active": true, "kinetic_energy": "O 77%, V 23%"}, {"frequency_cm-1": 257, "symmetry": "Bu (⊥ b)", "relative_intensity": 30, "raman_active": false, "kinetic_energy": "O 82%, V 16%"}, {"frequency_cm-1": 261, "symmetry": "Au (∥ b)", "relative_intensity": 0, "raman_active": false, "kinetic_energy": "O 49%, V 29%, Cr 22%"}, {"frequency_cm-1": 277, "symmetry": "Bu (⊥ b)", "relative_intensity": 4, "raman_active": false, "kinetic_energy": "O 75%, Cr 20%"}, {"frequency_cm-1": 282, "symmetry": "Au (∥ b)", "relative_intensity": 0, "raman_active": false, "kinetic_energy": "O 72%, Cr 17%"}, {"frequency_cm-1": 284, "symmetry": "Ag", "relative_intensity": null, "raman_active": true, "kinetic_energy": "O 100%"}, {"frequency_cm-1": 290, "symmetry": "Au (∥ b)", "relative_intensity": 2, "raman_active": false, "kinetic_energy": "O 48%, Cr 40%"}, {"frequency_cm-1": 301, "symmetry": "Bg", "relative_intensity": null, "raman_active": true, "kinetic_energy": "O 85%, V 15%"}, {"frequency_cm-1": 312, "symmetry": "Bu (⊥ b)", "relative_intensity": 0, "raman_active": false, "kinetic_energy": "O 41%, Cr 36%, V 23%"}, {"frequency_cm-1": 316, "symmetry": "Ag", "relative_intensity": null, "raman_active": true, "kinetic_energy": "O 65%, V 35%"}, {"frequency_cm-1": 332, "symmetry": "Bu (⊥ b)", "relative_intensity": 2, "raman_active": false, "kinetic_energy": "Cr 52%, O 38%"}, {"frequency_cm-1": 348, "symmetry": "Bg", "relative_intensity": null, "raman_active": true, "kinetic_energy": "O 68%, V 32%"}, {"frequency_cm-1": 356, "symmetry": "Bu (⊥ b)", "relative_intensity": 22, "raman_active": false, "kinetic_energy": "O 70%, Cr 29%"}, {"frequency_cm-1": 357, "symmetry": "Au (∥ b)", "relative_intensity": 21, "raman_active": false, "kinetic_energy": "O 49%, Cr 42%"}, {"frequency_cm-1": 363, "symmetry": "Ag", "relative_intensity": null, "raman_active": true, "kinetic_energy": "O 91%"}, {"frequency_cm-1": 396, "symmetry": "Au (∥ b)", "relative_intensity": 3, "raman_active": false, "kinetic_energy": "Cr 56%, O 31%"}, {"frequency_cm-1": 410, "symmetry": "Bg", "relative_intensity": null, "raman_active": true, "kinetic_energy": "O 91%"}, {"frequency_cm-1": 415, "symmetry": "Bg", "relative_intensity": null, "raman_active": true, "kinetic_energy": "O 55%, V 45%"}, {"frequency_cm-1": 424, "symmetry": "Au (∥ b)", "relative_intensity": 26, "raman_active": false, "kinetic_energy": "V 50%, O 45%"}, {"frequency_cm-1": 432, "symmetry": "Bu (⊥ b)", "relative_intensity": 3, "raman_active": false, "kinetic_energy": "O 96%"}, {"frequency_cm-1": 480, "symmetry": "Au (∥ b)", "relative_intensity": 28, "raman_active": false, "kinetic_energy": "O 64%, Cr 27%"}, {"frequency_cm-1": 481, "symmetry": "Bu (⊥ b)", "relative_intensity": 100, "raman_active": false, "kinetic_energy": "O 82%, Cr 16%"}, {"frequency_cm-1": 489, "symmetry": "Ag", "relative_intensity": null, "raman_active": true, "kinetic_energy": "O 97%"}, {"frequency_cm-1": 498, "symmetry": "Bg", "relative_intensity": null, "raman_active": true, "kinetic_energy": "O 96%"}, {"frequency_cm-1": 503, "symmetry": "Ag", "relative_intensity": null, "raman_active": true, "kinetic_energy": "O 94%"}, {"frequency_cm-1": 507, "symmetry": "Bu (⊥ b)", "relative_intensity": 6, "raman_active": false, "kinetic_energy": "O 89%"}, {"frequency_cm-1": 521, "symmetry": "Au (∥ b)", "relative_intensity": 8, "raman_active": false, "kinetic_energy": "O 78%"}, {"frequency_cm-1": 531, "symmetry": "Au (∥ b)", "relative_intensity": 11, "raman_active": false, "kinetic_energy": "O 88%"}, {"frequency_cm-1": 550, "symmetry": "Bg", "relative_intensity": null, "raman_active": true, "kinetic_energy": "O 90%"}, {"frequency_cm-1": 552, "symmetry": "Ag", "relative_intensity": null, "raman_active": true, "kinetic_energy": "O 98%"}, {"frequency_cm-1": 562, "symmetry": "Bg", "relative_intensity": null, "raman_active": true, "kinetic_energy": "O 92%"}, {"frequency_cm-1": 585, "symmetry": "Bu (⊥ b)", "relative_intensity": 12, "raman_active": false, "kinetic_energy": "O 79%"}, {"frequency_cm-1": 616, "symmetry": "Ag", "relative_intensity": null, "raman_active": true, "kinetic_energy": "O 91%"}, {"frequency_cm-1": 617, "symmetry": "Bu (⊥ b)", "relative_intensity": 12, "raman_active": false, "kinetic_energy": "O 88%"}, {"frequency_cm-1": 655, "symmetry": "Au (∥ b)", "relative_intensity": 5, "raman_active": false, "kinetic_energy": "O 87%"}, {"frequency_cm-1": 697, "symmetry": "Bg", "relative_intensity": null, "raman_active": true, "kinetic_energy": "O 95%"}, {"frequency_cm-1": 776, "symmetry": "Bu (⊥ b)", "relative_intensity": 11, "raman_active": false, "kinetic_energy": "O 79%, V 20%", "motion": "stretches V–O"}, {"frequency_cm-1": 799, "symmetry": "Ag", "relative_intensity": null, "raman_active": true, "kinetic_energy": "O 81%, V 19%", "motion": "stretches V–O"}, {"frequency_cm-1": 804, "symmetry": "Au (∥ b)", "relative_intensity": 58, "raman_active": false, "kinetic_energy": "O 77%, V 22%", "motion": "stretches V–O"}, {"frequency_cm-1": 808, "symmetry": "Bg", "relative_intensity": null, "raman_active": true, "kinetic_energy": "O 80%, V 20%", "motion": "stretches V–O"}, {"frequency_cm-1": 984, "symmetry": "Bu (⊥ b)", "relative_intensity": 58, "raman_active": false, "kinetic_energy": "O 76%, V 24%", "motion": "stretches V–O"}, {"frequency_cm-1": 997, "symmetry": "Au (∥ b)", "relative_intensity": 10, "raman_active": false, "kinetic_energy": "O 75%, V 25%", "motion": "stretches V–O"}, {"frequency_cm-1": 997, "symmetry": "Bg", "relative_intensity": null, "raman_active": true, "kinetic_energy": "O 75%, V 25%", "motion": "stretches V–O"}, {"frequency_cm-1": 1043, "symmetry": "Ag", "relative_intensity": null, "raman_active": true, "kinetic_energy": "O 74%, V 26%", "motion": "stretches V–O"}]}, "ground_state": {"method": "r²SCAN+U", "program": "dft", "energy_above_hull_meV_per_atom": 4, "magnetic_order": "ferromagnetic", "kind_of_order_is_decided_in_this_method": false}, "notes_on_the_results": {"notes": ["The Born charges, as means over directions and each element's atoms, are 1.46 for Rb, 3.03 for Cr, 4.26 for V and −1.86 for O. A line's dipole needn't follow from the mean Born charges, since their principal values run from 1.14 to 1.86 for Rb, from 1.55 to 4.60 for Cr, from 2.91 to 5.58 for V and from −3.84 to −0.63 for O.", "The remaining notes are on the crystal's structure and ground state.", "The magnetic order is undecided, since the lowest states are too close to rank with confidence."]}, "run_times": {"this_property": ["r²SCAN+U finite-difference Γ-point phonons with their ground state (22 atoms, 60 k-points, spin-polarised): 5.2 min on 16 vCPUs (AMD EPYC).", "r²SCAN+U single point with Berry-phase polarisation, 34 runs (22 atoms, 120 k-points, spin-polarised): 18 s to 1.8 min each on 16 vCPUs, summing to 22 min.", "HSE06 single point (22 atoms, 18 k-points, spin-polarised): 18 s on 16 vCPUs (AMD EPYC).", "HSE06 DFPT permittivity and Born charges with their ground state (22 atoms, 18 k-points, further k-points of its own for the field's response, spin-polarised): 3.8 min on 32 vCPUs (AMD EPYC).", "Together these used 9.4 vCPU-hours."]}}